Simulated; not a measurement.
{"formula": "HfZrO4", "space_group": "I4_1md", "property": "spontaneous polarisation and its reversal", "method": {"name": "r²SCAN, by the Berry phase along a path from a relaxed non-polar structure, at 0 K", "program": "The DFT code, with our own scripts for that structure, the path, the branch and the barrier", "known_error": "In our tests on 22 ferroelectric phases, the polarisation at 0 K was typically 28% from the one measured at finite temperature and usually too high, by half or more in all five with barriers under 5 meV per atom. At worst it was 6.6 times the measured one in SrBi₂Ta₂O₉ and 3.5 times in Sn₂P₂S₆, or 1.9 and 2.3 times other published values, which we took up only after seeing those misses. No measurement tests the barrier or the field."}, "notes": ["The reference was relaxed with its symmetry held, and is given with its own axes, origin and order of sites.", "The reference is the top of the path. Another route could be easier.", "The search went on to far references, which take a large shear, or a shift of over 1.2 Å for some atom or 0.56 Å as a root mean square.", "Of two far references that were found, DFT was given only the one that a learned potential, PET-OMat, chose after relaxing each itself. No value here is the potential's.", "References were sought only in the crystal's primitive cell. An antipolar order that needs a larger cell wasn't tried, and could lie far lower, even below the crystal.", "The values leave out spin–orbit coupling.", "The remaining notes are on the crystal's structure and ground state.", "The gap in r²SCAN is typically 20 to 30% too narrow, by our tests."], "structure": {"cell": {"a": 7.178, "c": 10.43}, "sites": [["Hf", "8b", 0, 0.2498, 0], ["Zr", "8b", 0, 0.2502, 0.501], ["O", "4a", 0, 0, 0.1514], ["O", "4a", 0, 0, 0.4016], ["O", "4a", 0, 0, 0.6531], ["O", "4a", 0, 0, 0.9029], ["O", "16c", 0.2482, 0.2489, 0.8488]], "relaxed_in": "r²SCAN", "starting_structure": "a calculated one from the Alexandria database"}, "values": {"spontaneous_polarisation_μC_per_cm2": 0, "switching_barrier_upper_bound_meV_per_atom": 31.3, "polar_well_depth_upper_bound_meV_per_atom": 31.3, "ideal_switching_field_upper_bound_MV_per_cm": null, "reference_band_gap_eV": 3.98, "reference_energy_above_the_crystal_meV_per_atom": 31.3, "reference_structure": {"space_group": "Fd-3m", "origin_choice": 2, "cell": {"a": 10.148}, "sites": [["Hf", "16c", 0, 0, 0], ["Zr", "16d", 0.5, 0.5, 0.5], ["O", "8a", 0.125, 0.125, 0.125], ["O", "8b", 0.375, 0.375, 0.375], ["O", "48f", 0.3739, 0.125, 0.125]]}}, "ground_state": {"method": "r²SCAN", "program": "dft", "energy_above_hull_meV_per_atom": 37, "magnetic_order": "none"}, "notes_on_the_results": {"notes": ["The polarisation is under 0.3 μC/cm², which the calculation doesn't resolve, and is given as 0. The polarisation is the change from the reference, a non-polar structure halfway to the reversed crystal, on the one branch that the Berry phase follows over 7 points of a path from there to the crystal, which are interpolated and not relaxed. It is the charge that this route carries, and one that moves other atoms, or turns whole molecules, can give another size or the opposite sign.", "No switching field is given, since the polarisation is under 1 μC/cm².", "The path has a gap at every point that was calculated.", "Another reference, in space group I4_1/amd, lies 475 meV per atom above the crystal. Its unrelaxed path's barrier is 475 meV per atom. By that route the polarisation would be 124 μC/cm² along +c, since other atoms end in other places, and so more or less charge is carried across the crystal.", "A far one, in space group I4/mmm, lies 2345 meV per atom above the crystal. It gives no polarisation, since it has no gap, or one under 0.15 eV, in r²SCAN (whose gaps are usually too narrow)."]}, "run_times": {"this_property": ["r²SCAN relaxation, 5 runs (24 atoms): from 13 s (75 k-points, 6 steps) to 40 s (4×4×4 k-mesh, 18 steps) on 16 vCPUs (AMD EPYC), summing to 2.0 min.", "r²SCAN single point, 2 runs (24 atoms): 20 s (6×6×6 k-mesh) and 22 s (5×5×5 k-mesh) on 4 vCPUs (AMD EPYC).", "r²SCAN single point with band energies, 3 runs (24 atoms): from 11 s (4×4×4 k-mesh, bands at 2 k-points) to 16 s (4×4×4 k-mesh, bands at 20 k-points) on 4 vCPUs (AMD EPYC), summing to 39 s.", "r²SCAN single point with band energies (24 atoms, 3×3×3 k-mesh, bands at 37 k-points): 7 s on 16 vCPUs (AMD EPYC).", "r²SCAN single point with Berry-phase polarisation, 14 runs (24 atoms, 4×4×4 k-mesh): 12 to 24 s each on 4 vCPUs (AMD EPYC), summing to 4.7 min.", "The learned potential PET-OMat, screening of polarisation-switching paths (24 atoms, 2 paths): 22 s on 4 vCPUs (AMD EPYC).", "Together these used 60 vCPU-minutes."]}}